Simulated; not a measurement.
{"film": "amorphous In–Ga–Zn oxide (In:Ga:Zn = 2:1:2)", "defect": "an oxygen vacancy", "method": "Plane-wave PAW DFT in VASP 6.6.1, with the potentials In_d, Ga_d_GW, Zn, O and H, at 450 eV, in a periodic amorphous cell of about 72 metal atoms, made self-consistent at the one k-point (¼, ¼, ¼). Each run begins with a rough one in PBEsol, which in a charged cell gives a BRMIX warning, as it starts from neutral atoms. Every run is a single point at a structure that r²SCAN relaxed in our DFT code, in a cell that a learned potential had quenched. A defect's structure is a minimum from a search about one site. It needn't be the lowest there, nor its charge the stable one. The cell has one defect for about 100 O, and a uniform background cancels any charge. Its O are matched to the perfect film's by the least movement, which also names any vacant site, and a distance from the defect is from the nearest of that site and its H. r²SCAN and LAK are meta-GGAs, and HSE06 is a screened hybrid. A shift is a core electron's binding energy, as XPS sees it, less its element's mean in the perfect cell. An initial-state shift has no hole, and is that of the depth of r²SCAN's 1s level, for the metals too. A shift with the hole comes from the cost in total energy of taking an electron from one atom's O 1s, In 3d, Ga 2p or Zn 2p shell and out of the cell, while the valence electrons relax, without spin, and the atoms and the other core electrons are held. That cost less the 1s level's depth is set against its mean over eight O, or two atoms of that metal, drawn at random from the perfect cell, and the difference is added to the initial-state shift. A defect's cell is aligned with the perfect one on the levels of the half of the atoms that lie furthest from the defect. The atoms described are any hydroxyl's O, the nearest metal to any H on metal and, where electrons are trapped, the nearby metal or pair of metals whose spheres gain most s electrons in r²SCAN. Beside an H, those must also match the metals that hold the electrons in our DFT code. If that leaves no O or no metal, the most changed one is added, which is that within 4 Å whose 1s level the defect moves most, up or down. In, Ga and Zn count as bonded to O within 2.65, 2.35 and 2.5 Å, and to H within 2.45, 2.2 and 2.25, and H to O within 1.3.", "film's_making": "The film is modelled by 7 cubic, periodic and stoichiometric cells of 161 atoms, with no surface and no hydrogen of their own. A learned potential cooled each from a melt, at 10 K/ps from 1,900 to 700 K, at no pressure. 1 more of this film's cells was dropped for beginning to crystallise. r²SCAN relaxed the cells to zero pressure, though a cube keeps a shear stress of about 1 GPa, and aged them: it put a vacancy (neutral, and +2) or a proton at each O, or a hydride beside each metal atom, relaxed, undid that and relaxed again, and kept any form that was over 0.04 eV lower with no O–O or metal–metal bond. A wider search can still find lower ones. A sputtered or ALD film isn't made so, and its structure may differ.", "known_errors": "An initial-state shift can have the wrong sign beside a defect: in our first 450 or so defects, r²SCAN's hole added 0.4 to 1.0 eV at a hydroxyl, and took 0.3 to 1.0 eV from a metal with trapped electrons, 0.2 ± 0.1 from a hydride's metal and 0.1 ± 0.2 from an O beside a vacancy. Beside a charged defect that was alone, with no free carriers, the shifts would be roughly 0.2 eV higher for each positive charge and lower for each negative one, which can be 100% of them, and that isn't added. The few drawn atoms leave the zero of the shifts with a hole unsure by about 0.04 eV, or 8% of a shift of 0.5 eV. In five defects' cells, a cutoff of 600 eV or four k-points moved r²SCAN's shifts by at most 0.01 eV, or 2% of their mean size. Between gases, such shifts were within about 5% of those of PySCF with all electrons, though each metal had only two or three gases. No larger cell was tried, and no second code has repeated a film.", "lab_check": "Against hydroxyls' measured O 1s shifts in eight crystalline hydroxides and oxyhydroxides, r²SCAN's were 14% (0.16 eV) off on average, mostly too small, which passes our bar of 25%. LAK's and HSE06's were 12% off. In amorphous InGaZnO₄, ZnGa₂O₄ and ZnAl₂O₄, seven separations of O 1s from a metal's line, less the same in that metal's own oxide, were 92% (0.23 eV) off in r²SCAN, which misses that bar, though the sources themselves scatter by 0.1 to 0.3 eV. The shifts of metal–metal bonds in GaSe and InSe had the right sign and were 33% too small, but are too few for a test. No shift at a vacancy or a hydride was checked.", "series": "XPS shifts: oxygen vacancies in amorphous In–Ga–Zn oxide (In:Ga:Zn = 2:1:2)", "cell": {"name": "cell 5, site 114", "atoms_with_no_defect": "In28 Ga14 Zn28 O91", "side_Å": 12.76, "film's_density_g/cm³": 6.03}, "charge": "+2", "metals_about_the_vacant_site_in_the_perfect_film": "In2GaZn", "atoms_within_4_Å_of_the_defect_or_described_below,_by_their_numbers_in_this_cell,_xyz_in_Å": "the vacant site: 0.00 0.00 0.00; Ga 37: 0.83 1.41 -0.07; O 122: -1.09 1.17 -0.38; Zn 50: -1.17 -0.71 -1.34; O 114: 2.17 0.18 -0.61; O 100: -1.89 -1.29 0.59; In 17: -1.70 0.43 1.74; O 147: 1.28 1.58 1.68; In 19: 1.82 -1.98 -0.51; O 140: -0.17 -2.52 -1.08; O 86: -0.18 0.36 -2.86; O 70: 1.89 -1.85 1.55; O 143: -0.40 -0.36 3.18; O 111: 1.17 2.74 -1.27; In 4: 1.76 -0.17 2.77; O 146: -1.32 2.59 1.60; Ga 28: 1.14 1.73 -2.83; Zn 56: -1.20 -3.29 0.52; Ga 33: -2.09 2.85 -0.04; O 101: -2.92 -1.19 -2.09; O 72: 2.15 -1.73 -2.64", "about_this_form": ["A wider search in r²SCAN has since found a lower form at this site and charge.", "The film doesn't go back once this defect is undone, so its changes include a lasting rearrangement."], "atoms": [{"line": "O 1s of atom 122", "is": "the most changed O within 4 Å", "neighbours_(and_how_many_O_each_metal_has)": "Ga at 1.95 Å (4 O), Ga at 1.99 Å (4 O), Zn at 2.11 Å (5 O), In at 2.33 Å (5 O)", "from_the_defect_Å": 1.64, "in_the_perfect_film": "Ga at 1.82 Å (4 O), Ga at 1.87 Å (4 O), Zn at 2.01 Å (5 O)", "moved_from_there_Å": 1.54, "initial-state_shift_in_r²SCAN_eV": 0.85, "of_which_the_change_from_the_perfect_film_eV": 0.58, "shift_with_the_hole_eV": {"r²SCAN": 0.74, "LAK": 0.76, "HSE06": 0.82}}, {"line": "Ga 2p of atom 37", "is": "the most changed metal within 4 Å", "neighbours": "O at 1.82, 1.82, 1.90 and 1.95 Å; nearest metal Ga at 2.79 Å", "from_the_defect_Å": 1.64, "in_the_perfect_film": "O at 1.81, 1.82, 1.83 and 1.86 Å; nearest metal Ga at 2.88 Å", "moved_from_there_Å": 0.47, "initial-state_shift_in_r²SCAN_eV": 0.56, "of_which_the_change_from_the_perfect_film_eV": 0.84, "shift_with_the_hole_eV": {"r²SCAN": 0.55, "LAK": 0.58, "HSE06": 0.58}}], "other_atoms_within_4_Å": {"columns": "the atom (and its neighbours), its distance from the defect in Å, its initial-state shift in r²SCAN, and the change in that from the perfect film, in eV", "rows": ["Zn 50 (5 O) 1.92 0.05 0.59", "O 114 (In2GaZn) 2.26 0.42 0.28", "O 100 (In2Zn2) 2.36 -0.24 0.39", "In 17 (5 O) 2.47 0.48 0.24", "O 147 (InGa2) 2.64 0.31 0.24", "In 19 (5 O, was 6 O) 2.73 -0.02 0.18", "O 140 (In2Zn2) 2.75 0.19 0.24", "O 86 (In2GaZn) 2.88 0.37 0.56", "O 70 (In2Zn) 3.06 -0.29 0.16", "O 143 (In3Zn) 3.22 0.65 0.18", "O 111 (InGa2) 3.24 0.31 0.07", "In 4 (5 O) 3.28 0.17 0.12", "O 146 (InGa2) 3.32 0.17 -0.38", "Ga 28 (4 O) 3.51 0.16 0.05", "Zn 56 (5 O) 3.54 -0.33 0.16", "Ga 33 (4 O) 3.54 0.88 0.75", "O 101 (InZn3) 3.78 -0.03 0.23", "O 72 (In2Zn2) 3.82 -0.21 0.05"]}, "initial-state_shifts_in_r²SCAN_of_the_cell's_90_O": {"mean_change_from_the_perfect_film_of_the_12_within_4_Å_eV": 0.22, "greatest_eV": {"here": 1.08, "at_the_same_sites_in_the_perfect_film": 1.16}, "number_over_+0.8_eV": {"here": 4, "at_the_same_sites_in_the_perfect_film": 4}}, "rough_addition_to_the_shifts_beside_the_defect_if_it_were_alone,_with_no_background_or_free_carriers,_as_a_point_charge_in_the_film's_calculated_static_permittivity_eV": 0.4, "mean_seconds_for_one_hole_on_16_vCPUs,_with_the_last_two_starting_from_r²SCAN's_orbitals": {"the start in PBEsol": 198, "r²SCAN": 338, "LAK": 418, "HSE06": 2320}, "run_times": ["r²SCAN ground state, with core levels and field gradients, in VASP, 2 runs (160 to 161 atoms): 564 to 615 s each on 16 vCPUs (AMD EPYC, Intel Xeon).", "single points with a core hole in r²SCAN, then LAK, then HSE06, in VASP, 2 runs (160 atoms): 2,973 to 3,579 s each on 16 vCPUs (AMD EPYC, Intel Xeon).", "LAK ground state, with core levels and field gradients, in VASP (160 atoms): 862 s on 16 vCPUs (AMD EPYC).", "HSE06 ground state, with core levels and field gradients, in VASP (160 atoms): 3,553 s on 16 vCPUs (AMD EPYC)."]}